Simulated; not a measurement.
{"step": "Hf(CH3)2Cp2* → Hf(cyclo[CCHCHCHCH])(CH3)2(Cp)* + H*", "abbreviations": {"Cp": "cyclopentadienyl, C5H5"}, "face": "HfN(100)", "about": "Part of a network of reactions for the thermal atomic layer deposition of HfN on itself. The slab was cut from the crystal at rev-vdW-DF2's lattice (a = 4.529 Å), and is 6.9 Å thick, with its lowest 50% of atoms held and Hf and N outermost. In rev-vdW-DF2 it had the lowest surface energy of 6 endings with the film's own formula, of 6 low-index faces that aren't polar, each in its smallest cell. In rev-vdW-DF2's tests of this slab with Cl, CO and an adatom, a finer k-mesh than the energies' moved an energy of adsorption by up to 0.02 eV (1.1%), a wider cell (where the site was the same) by 0.01 eV (0.6%), and more held layers by 0.07 eV (3.0%), where the percentages are of those energies' mean size. Its low work function can bring the program's warning of density in the vacuum, but 7.5 Å more vacuum moved the energies of NH₃, NH₂ and Br by at most 0.001 eV (0.1% of their binding). Vibrations are taken on a rigid slab, so by the reduced mass the stretch of a bond to one of its N, other than H's, can be a quarter or more too low.", "method": "Plane-wave PAW DFT in our DFT code. rev-vdW-DF2 made the structures and vibrations, from starts that learned potentials proposed, and r²SCAN+rVV10, optB88-vdW and RPBE are single points on those structures. optB88-vdW is close kin to rev-vdW-DF2, so their agreement shows little, and RPBE has no dispersion, so it binds large fragments too weakly. A star marks what is adsorbed. Each fragment is alone in its cell on a clean face, where a film that grows is crowded and rough. Energies are electronic, with no zero-point energy unless they say so. The slab is Hf60N60, with its lowest 60 atoms held, in a cell of 1.54 nm² by 27.5 Å, with a dipole correction. Its k-mesh is 2×2 shifted for structures and 3×3 shifted for energies, which are extrapolated from a Gaussian smearing of 0.2 eV. Each energy had a search for lower electronic states. rev-vdW-DF2's also tested for a magnet, and the other methods have spin only where it found one. Wavenumbers are with the slab held still, so by the reduced mass the stretch of a bond to one of its atoms is too low, by up to about half where that atom is much the lighter. Reactants and products are each at their lowest found, and apart, from runs that aren't among those timed here. For a metal complex that any cycle doses, a whole silane, H2, O2, O3 and N2O, that is only among the forms in which it lands from the gas. Free molecules and solids were relaxed in rev-vdW-DF2 too, in cells and meshes of their own, and each method has one cutoff for them and the slab. Atoms count as bonded within 1.22 times the sum of their covalent radii plus 0.1 Å, and hollows of different stacking aren't told apart.", "search": "The learned potential PET-MAD began 18 scans and 40 guesses with the bonds half made, and refined the lowest, which it also tried at 24 other places. Another learned potential climbed from 32 copies of the lowest tops. DFT tried 3 of the lowest paths, and a lower one may exist. Moves between sites and conformers are taken to be faster than the step. One calculator jumped between all these structures, which is the likely cause of any warning on its trajectory's energy.", "known_errors": ["Against 15 barriers of small molecules on Ru, Rh, Ir and NiAl, derived from measurements (three are those of functionals that match molecular beams, one of them RPBE), the mean absolute error was 0.41 eV (46% of the mean size) in rev-vdW-DF2, 0.50 (55%) in r²SCAN+rVV10, 0.35 (39%) in optB88-vdW and 0.16 (18%) in RPBE. On average rev-vdW-DF2 put the 7 from the gas 0.56 eV (77%) too low, the 5 splittings on the surface 0.29 eV (31%) too low and the 3 recombinations 0.28 eV (22%) too high. In rev-vdW-DF2, 29 differences between them of over 0.2 eV (0.87 on average) were 58% off, and 86% had the right sign. So rev-vdW-DF2 missed our pass mark (0.2 eV and 25%, with differences under 50% off and 85% right in sign). RPBE met it. Trends between faces are barely tested. No measured case had a halogen, a precursor or a large ligand, or was on Mo or a silicide.", "In all 26 whole reactions that were checked against tabulated enthalpies (of metal halides, carbonyls and RuO₄), all four methods put the way from the gaseous precursor to the film too far uphill, by a mean 1.6 to 1.9 eV a molecule (47% to 57% of the mean size). Their spread doesn't show this error, and how it's shared among the steps is unknown.", "A random 162 steps were searched again on PET-MAD alone, about three times as hard and from another seed. In rev-vdW-DF2 its top was over 0.1 eV lower (about 14% of a typical barrier) in 24, and that much higher in 11. Only 10 of the lower ones were converged saddles that lead to the products, and those were at most 0.5 eV lower.", "As a test of the program alone, VASP made r²SCAN+rVV10 single points on the same structures for 1099 steps of smaller fragments without spin. Its barriers differed from our DFT code's by a mean 0.004 eV (0.6% of their mean size), and by at most 0.03."], "outcome": "The top is a saddle that was converged on DFT's forces, with a negative curvature along its mode. DFT relaxations from its two sides gave the structures before and after it. Those could stop at 0.05 eV/Å, so either may be a shelf and no true minimum.", "top_above_the_reactants_eV": {"rev-vdW-DF2": 0.67, "r²SCAN+rVV10": 0.46, "optB88-vdW": 0.63, "RPBE": 0.96, "range": "0.50 eV, 74% of their mean size (0.21 eV without RPBE)"}, "top_above_the_free_molecule_eV": {"rev-vdW-DF2": -0.4, "r²SCAN+rVV10": -0.87, "optB88-vdW": -0.61, "RPBE": 1.16, "range": "2.03 eV, 267% of their mean size (0.47 eV without RPBE)", "signs": "differ, but only by RPBE's"}, "reaction_energy_eV": {"rev-vdW-DF2": -1.73, "r²SCAN+rVV10": -2.3, "optB88-vdW": -1.91, "RPBE": -0.59, "range": "1.71 eV, 105% of their mean size (0.57 eV without RPBE)", "signs": "agree"}, "rates": {"about": "By transition-state theory, at kT/h over the highest in free energy of the top and the two sides, with no tunnelling, diffusion or count of equivalent paths. Where two fragments meet, a constant is per site, and is to be multiplied by both coverages. The adsorbate's atoms vibrate harmonically on a rigid slab, with imaginary modes and those under 50 cm⁻¹ raised to that, which understates the entropy of what is loosely bound.", "°C": [200, 300, 400], "forward": {"rev-vdW-DF2_zero_point_change_to_the_top_eV": -0.17, "rev-vdW-DF2_prefactor_over_the_top_at_300_°C_per_s": "1.3e+11", "log10_rate_constant_per_s": {"rev-vdW-DF2": [5.8, 6.7, 7.4], "r²SCAN+rVV10": [8.0, 8.6, 9.0], "optB88-vdW": [6.2, 7.1, 7.7], "RPBE": [2.7, 4.1, 5.2], "range": [5.3, 4.5, 3.8], "range_without_RPBE": [2.2, 1.9, 1.6]}}, "backward": {"rev-vdW-DF2_zero_point_change_to_the_top_eV": 0.03, "rev-vdW-DF2_prefactor_over_the_top_at_300_°C_per_s": "1.1e+13", "log10_rate_constant_per_s": {"rev-vdW-DF2": [-12.8, -8.3, -5.1], "r²SCAN+rVV10": [-16.6, -11.4, -7.8], "optB88-vdW": [-14.2, -9.5, -6.2], "RPBE": [-3.7, -0.8, 1.3], "range": [12.9, 10.6, 9.1], "range_without_RPBE": [3.8, 3.1, 2.7]}}, "from_the_gas": {"about": "Of an ideal gas that is trapped at every collision, and then either leaves or takes this step, on 15 sites a nm².", "collisions_per_site_and_s_at_10_Pa": [4400.0, 4000.0, 3700.0], "log10_chance_per_collision": {"rev-vdW-DF2": [-0.9, -1.8, -2.3], "r²SCAN+rVV10": [0.0, 0.0, 0.0], "optB88-vdW": [0.0, -0.3, -0.9], "RPBE": [-17.5, -15.5, -14.0], "range": [17.5, 15.5, 14.0], "range_without_RPBE": [0.9, 1.8, 2.3]}}}, "in_rev-vdW-DF2": {"apart": {"Hf(CH3)2Cp2*": "C to 1 Hf (×2)", "Hf(cyclo[CCHCHCHCH])(CH3)2(Cp)*": "Hf to 4 Hf and 1 N; C to 1 Hf (×4)", "H*": "H to 1 Hf"}, "along_the_path": {"before": {"eV_against_the_top_on_the_structures_mesh": 0.0, "parting_C20–H21_Å": 1.27, "bonded": "C to 1 Hf (×3); H to 1 Hf (×3)"}, "top": {"eV_against_the_top_on_the_structures_mesh": 0.0, "parting_C20–H21_Å": 1.32, "bonded": "C to 1 Hf (×3); H to 1 Hf (×3)"}, "after": {"eV_against_the_top_on_the_structures_mesh": -1.22, "parting_C20–H21_Å": 3.51, "bonded": "C to 1 Hf (×3); H to 1 Hf (×3)"}}, "at_the_top": {"bonds_to_the_slab_Å": {"C2–Hf(s)": [2.79], "H3–Hf(s)": [2.29], "C6–Hf(s)": [2.76], "H7–Hf(s)": [2.27], "C20–Hf(s)": [2.33], "H21–Hf(s)": [2.05]}, "own_bonds_Å": {"Hf1–C2": 2.31, "Hf1–C6": 2.28, "Hf1–C10": 2.55, "Hf1–C12": 2.56, "C10–C12": 1.41, "Hf1–C14": 2.5, "C12–C14": 1.42, "Hf1–C16": 2.49, "C14–C16": 1.42, "Hf1–C18": 2.49, "C10–C18": 1.43, "C16–C18": 1.42, "Hf1–C20": 2.73, "C20–H21": 1.32, "Hf1–C22": 2.48, "C20–C22": 1.47, "Hf1–C24": 2.44, "C22–C24": 1.43, "Hf1–C26": 2.46, "C24–C26": 1.41, "Hf1–C28": 2.51, "C20–C28": 1.47, "C26–C28": 1.42}, "bader_charge_e": -0.99, "bader_charges_e": {"Hf1": 2.03, "C2": -0.52, "C6": -0.49, "C10": -0.12, "C12": -0.12, "C14": -0.17, "C16": -0.15, "C18": -0.17, "C20": -0.39, "C22": -0.21, "C24": -0.19, "C26": -0.16, "C28": -0.2}, "work_function_eV": {"clean": 2.87, "with_it": 2.88}, "d_band_centre_of_the_bonded_atoms_when_clean_eV": 1.44, "largest_move_of_a_slab_atom_Å": 0.27, "wavenumbers_cm-1": "30 36 43 62 65 80 99 140 165 170 187 190 203 237 252 255 268 272 289 300 322 424 460 492 530 578 595 602 606 640 705 751 762 773 779 785 791 800 825 833 834 844 869 870 884 932 951 971 999 1003 1009 1021 1049 1053 1055 1078 1120 1123 1182 1241 1248 1343 1360 1363 1365 1370 1380 1392 1397 1424 1431 1434 2821 2849 2917 2971 2991 3017 3020 3088 3109 3126 3128 3128 3142 3148 3156", "structure_Å": "Hf1 0.00 0.00 4.04; C2 -1.50 -1.08 2.65; H3 -1.21 -0.45 1.79; H4 -1.18 -2.13 2.56; H5 -2.57 -1.01 2.85; C6 1.64 -0.79 2.66; H7 1.74 0.05 1.94; H8 1.22 -1.73 2.23; H9 2.65 -1.02 3.03; C10 0.94 -1.98 5.34; H11 1.68 -2.62 4.88; C12 -0.45 -2.17 5.31; H13 -0.98 -2.98 4.82; C14 -1.06 -1.09 6.02; H15 -2.13 -0.95 6.17; C16 -0.03 -0.25 6.51; H17 -0.17 0.64 7.12; C18 1.21 -0.78 6.07; H19 2.19 -0.36 6.26; C20 0.22 2.19 2.41; H21 0.25 3.35 1.80; C22 -1.07 2.03 3.11; H23 -2.05 2.02 2.63; C24 -0.89 2.22 4.52; H25 -1.69 2.25 5.27; C26 0.49 2.30 4.77; H27 0.96 2.41 5.75; C28 1.17 2.16 3.53; H29 2.26 2.21 3.41; Hf(s) -1.67 -1.70 -0.07; Hf(s) 1.48 -0.92 -0.09; Hf(s) 0.64 2.24 0.13"}}, "notes": ["Hf(CH3)2Cp2* is taken as it lands from the gas, with no full bond from its Hf to the slab. A form with one may be much lower, and may be the one in which it lands on another face.", "Whatever has over nine atoms other than H is in a wider cell than the rest. Each energy is taken against its own cell's clean slab.", "In RPBE the reactant lies above the free molecule at this structure, so that method's rates here mean little."], "doubts": ["Some of these results are doubtful; see the notes after them."], "notes_on_the_results": {"doubts": ["On a rigid slab the saddle has no imaginary mode, so its lowest one is left out of the rates."]}, "run_times": ["a search for a fragment's poses with the learned potential PET-MAD (149 atoms): 1,590 s on 16 vCPUs (Intel Xeon).", "a search for a step's saddles with the learned potential PET-MAD (149 atoms): 2,379 s on 16 vCPUs (AMD EPYC).", "rev-vdW-DF2 search for a saddle and its ends in our DFT code, with the learned potential PET-MAD choosing the steps, 2 runs (149 atoms): 2,787 to 8,012 s each on 16 vCPUs (AMD EPYC, Intel Xeon).", "rev-vdW-DF2 relaxation of a slab in our DFT code (120 atoms): 125 s on 16 vCPUs (AMD EPYC).", "a run of our DFT code that needed more memory, 2 runs (120 to 149 atoms): 300 to 345 s each on 16 vCPUs (AMD EPYC).", "rev-vdW-DF2 single point on a slab in our DFT code, with a search for lower electronic states, 2 runs (120 to 149 atoms): 757 to 1,102 s each on 32 vCPUs (Intel Xeon).", "r²SCAN+rVV10 single point on a slab in our DFT code, with a search for lower electronic states, 2 runs (120 to 149 atoms): 994 to 1,142 s each on 16 vCPUs (Intel Xeon).", "optB88-vdW single point on a slab in our DFT code, with a search for lower electronic states, 2 runs (120 to 149 atoms): 252 to 323 s each on 16 vCPUs (AMD EPYC, Intel Xeon).", "RPBE single point on a slab in our DFT code, with a search for lower electronic states, 2 runs (120 to 149 atoms): 226 to 227 s each on 16 vCPUs (AMD EPYC, Intel Xeon).", "rev-vdW-DF2 single point on a slab in our DFT code, with a search for lower electronic states (120 atoms): 122 s on 16 vCPUs (AMD EPYC).", "searches for saddles and their ends with a learned potential, and not DFT (149 atoms): 28 s on one shared H100.", "rev-vdW-DF2 force constants of an adsorbate by finite differences in our DFT code, 5 runs (149 atoms): 1,926 to 4,949 s each on 16 vCPUs (AMD EPYC, Intel Xeon)."]}